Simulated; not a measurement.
{"material": "amorphous Ta₀.₉Nb₀.₁O₂.₁₄N₀.₂₄ on monolayer WSe₂", "family": "amorphous insulators on monolayer channels", "design": {"channel": "WSe2", "host": "Ta", "guest": "Nb", "share": 0.1, "nitrogen": 0.1}, "what": "one cell of amorphous Ta₀.₉Nb₀.₁O₂.₁₄N₀.₂₄", "formula": "Nb3Ta26N7O62", "method": "Quenched from the melt with the learned potential PET-MAD, which also gave the vibrations, and relaxed with its cell in r²SCAN (our DFT code). The gap with vibrations is from one snapshot, so its difference from the gap at rest is noisy. A gap is at Γ. It passes over one filled level for every 20 anions, and up to as many empty ones that are spread over fewer than ten atoms. The optical permittivity is from r²SCAN in VASP.", "check_against_measurements": {"summary": "This method failed its check, against 20 barriers for holes by photoemission on MoS₂ and WS₂ of one or more layers. A change of insulator was 1.31 eV off (root mean square), where 0.5 was allowed and predicting no change gives 1.28. The values were 1.0 eV off, and the worst, one each of TiO₂ and ZnO, 2.5 eV. Three changes of channel on silica were 0.95 eV off, against 0.57. Six conduction edges by internal photoemission were from 0.4 eV too low to 1.4 eV too high. These figures are from before hydrogen was tethered to the anions in the melt. The channel's gap, which the barrier for electrons subtracts, is unchecked, as are the density, the permittivity and the bonds.", "properties": {}}, "caveats": ["By our own rule, a cell is partly crystallised if its cations' strongest Bragg peak is over half a perfect crystal's. Glassy ones have 0.15 to 0.4 of it, and some lie between.", "The hybrid's gaps of these glasses can miss those of real films by about 2 eV either way. Silica's is 9.9 eV against a measured 8.9 (Afanas'ev and Stesmans, 2000)."], "quench_ps": 14.4, "partly_crystallised": false, "density_g_cm3": 6.641, "optical_permittivity_zz": 4.283, "gap_ev": {"r2scan": 3.131, "hse06": 3.995, "dielectric_dependent_pbe0": 4.614, "dielectric_dependent_pbe0_with_vibrations": 4.738}, "cations": {"Nb": {"anions_around": 5.667, "median_bond_angstrom": 2.003}, "Ta": {"anions_around": 5.231, "median_bond_angstrom": 1.946}}, "largest_force_left_ev_angstrom": 0.028, "structure_from_learned_potential": {"lattice_angstrom": [[11.515, 0.0, 0.0], [0.0, 11.515, 0.0], [0.0, 0.0, 11.515]], "sites_fractional": [["O", 0.9606, 0.4522, 0.2069], ["Ta", 0.9599, 0.5926, 0.3354], ["Ta", 0.4306, 0.3102, 0.9777], ["N", 0.6705, 0.2314, 0.6504], ["Ta", 0.6877, 0.3747, 0.7587], ["Ta", 0.4951, 0.0156, 0.9313], ["O", 0.8792, 0.1624, 0.5712], ["O", 0.466, 0.3904, 0.3255], ["O", 0.5223, 0.1304, 0.4783], ["O", 0.9138, 0.6068, 0.016], ["O", 0.5158, 0.7093, 0.8843], ["O", 0.1784, 0.741, 0.8999], ["O", 0.1955, 0.8561, 0.544], ["N", 0.7694, 0.3007, 0.1656], ["O", 0.2103, 0.3138, 0.3918], ["Ta", 0.5668, 0.0934, 0.638], ["O", 0.382, 0.9075, 0.8728], ["O", 0.6802, 0.3103, 0.4024], ["O", 0.0725, 0.2952, 0.6105], ["Ta", 0.1479, 0.8947, 0.1181], ["O", 0.8722, 0.1204, 0.2819], ["Ta", 0.4074, 0.3527, 0.7041], ["O", 0.1956, 0.082, 0.6712], ["O", 0.905, 0.3215, 0.4056], ["O", 0.0711, 0.2227, 0.2275], ["O", 0.008, 0.833, 0.0417], ["O", 0.1057, 0.0404, 0.0235], ["O", 0.6763, 0.9799, 0.5788], ["O", 0.6302, 0.1158, 0.0047], ["Ta", 0.1514, 0.4077, 0.5303], ["N", 0.298, 0.8353, 0.0841], ["Ta", 0.0309, 0.8084, 0.5675], ["O", 0.8157, 0.8901, 0.4065], ["Ta", 0.7823, 0.2889, 0.532], ["N", 0.3491, 0.3784, 0.855], ["O", 0.9962, 0.9634, 0.6088], ["O", 0.0864, 0.1161, 0.4628], ["Ta", 0.3206, 0.3716, 0.271], ["Ta", 0.7042, 0.6554, 0.2996], ["O", 0.6519, 0.7221, 0.4457], ["O", 0.7584, 0.7682, 0.9394], ["Ta", 0.6616, 0.6942, 0.8303], ["Ta", 0.9188, 0.2881, 0.2524], ["O", 0.153, 0.9924, 0.2514], ["Ta", 0.2576, 0.6512, 0.1657], ["O", 0.3124, 0.3913, 0.5787], ["O", 0.1509, 0.5343, 0.6353], ["Ta", 0.0102, 0.1571, 0.9591], ["O", 0.0647, 0.4937, 0.4204], ["O", 0.3397, 0.3592, 0.1071], ["Ta", 0.03, 0.1259, 0.628], ["O", 0.004, 0.1435, 0.7966], ["O", 0.5753, 0.3554, 0.074], ["N", 0.8549, 0.6855, 0.2237], ["O", 0.4325, 0.9667, 0.6237], ["O", 0.3925, 0.7009, 0.2573], ["Ta", 0.8686, 0.7599, 0.0677], ["Ta", 0.727, 0.8283, 0.5447], ["O", 0.793, 0.3235, 0.8798], ["Ta", 0.6224, 0.3452, 0.2491], ["O", 0.4342, 0.1939, 0.6905], ["O", 0.0172, 0.7222, 0.4269], ["O", 0.4005, 0.1484, 0.9679], ["O", 0.3218, 0.638, 0.7812], ["Nb", 0.4609, 0.8313, 0.1853], ["O", 0.5774, 0.3024, 0.8731], ["Ta", 0.3439, 0.7465, 0.9139], ["Ta", 0.0248, 0.4827, 0.0288], ["O", 0.3238, 0.1858, 0.2605], ["Nb", 0.4674, 0.0958, 0.3301], ["Ta", 0.2845, 0.99, 0.5744], ["Ta", 0.1576, 0.6184, 0.7799], ["O", 0.5818, 0.0271, 0.7946], ["O", 0.802, 0.4133, 0.6327], ["O", 0.6183, 0.7624, 0.2132], ["O", 0.8667, 0.7739, 0.5994], ["Ta", 0.1729, 0.138, 0.3288], ["O", 0.0749, 0.5105, 0.8658], ["N", 0.425, 0.9431, 0.2883], ["Ta", 0.7834, 0.9861, 0.2794], ["O", 0.3065, 0.0735, 0.4374], ["N", 0.1527, 0.5422, 0.0887], ["O", 0.6545, 0.7667, 0.6868], ["O", 0.5447, 0.4361, 0.6854], ["Nb", 0.7092, 0.2515, 0.0072], ["O", 0.5313, 0.9096, 0.047], ["O", 0.3627, 0.6323, 0.0325], ["O", 0.0406, 0.3096, 0.0052], ["O", 0.8073, 0.9046, 0.1414], ["O", 0.8254, 0.5639, 0.4089], ["O", 0.6444, 0.5152, 0.2511], ["O", 0.1308, 0.7513, 0.213], ["O", 0.5421, 0.2011, 0.228], ["O", 0.6338, 0.0221, 0.3034], ["O", 0.2649, 0.5226, 0.2812], ["O", 0.7021, 0.5395, 0.816], ["O", 0.0634, 0.7316, 0.7035], ["O", 0.8623, 0.1443, 0.0116]]}, "structure_after_r2scan": {"lattice_angstrom": [[12.022, -0.011, -0.019], [-0.011, 11.16, -0.239], [-0.019, -0.239, 11.325]], "sites_fractional": [["O", 0.9516, 0.4318, 0.1912], ["Ta", 0.9548, 0.5719, 0.3259], ["Ta", 0.4424, 0.3202, 0.9885], ["N", 0.668, 0.2238, 0.6398], ["Ta", 0.682, 0.3649, 0.758], ["Ta", 0.5055, 0.0178, 0.9323], ["O", 0.8834, 0.1675, 0.5741], ["O", 0.4649, 0.3983, 0.351], ["O", 0.509, 0.1348, 0.4721], ["O", 0.9206, 0.5936, 0.0054], ["O", 0.5131, 0.6974, 0.9053], ["O", 0.1834, 0.7731, 0.9175], ["O", 0.189, 0.8441, 0.5467], ["N", 0.7518, 0.2986, 0.1777], ["O", 0.213, 0.32, 0.3953], ["Ta", 0.5557, 0.0886, 0.631], ["O", 0.3982, 0.908, 0.8711], ["O", 0.672, 0.3161, 0.4059], ["O", 0.0741, 0.3045, 0.6158], ["Ta", 0.1647, 0.8859, 0.0915], ["O", 0.8533, 0.0953, 0.2832], ["Ta", 0.4069, 0.3648, 0.7059], ["O", 0.1903, 0.0835, 0.6621], ["O", 0.8886, 0.3086, 0.3917], ["O", 0.0607, 0.2124, 0.2204], ["O", 0.0115, 0.8279, 0.0568], ["O", 0.1158, 0.034, 0.0026], ["O", 0.6615, 0.9718, 0.568], ["O", 0.649, 0.1119, 0.0025], ["Ta", 0.1481, 0.4198, 0.5365], ["N", 0.3227, 0.8317, 0.0813], ["Ta", 0.0293, 0.8003, 0.5666], ["O", 0.7844, 0.8573, 0.3934], ["Ta", 0.7799, 0.2868, 0.5273], ["N", 0.3662, 0.3883, 0.8657], ["O", 0.9973, 0.963, 0.5837], ["O", 0.0839, 0.1228, 0.4526], ["Ta", 0.3281, 0.3818, 0.2862], ["Ta", 0.7125, 0.6627, 0.3112], ["O", 0.6494, 0.6951, 0.4673], ["O", 0.7598, 0.754, 0.9477], ["Ta", 0.6558, 0.6881, 0.845], ["Ta", 0.9015, 0.2555, 0.2373], ["O", 0.1681, 0.9985, 0.2244], ["Ta", 0.27, 0.6489, 0.1685], ["O", 0.301, 0.4105, 0.5939], ["O", 0.1326, 0.5633, 0.6315], ["Ta", 0.0218, 0.157, 0.9572], ["O", 0.0557, 0.4778, 0.4162], ["O", 0.3561, 0.3774, 0.1211], ["Ta", 0.0298, 0.1304, 0.6201], ["O", 0.0009, 0.1366, 0.7934], ["O", 0.5834, 0.3732, 0.0746], ["N", 0.857, 0.6773, 0.2209], ["O", 0.422, 0.9693, 0.6174], ["O", 0.4234, 0.6818, 0.2291], ["Ta", 0.8775, 0.749, 0.069], ["Ta", 0.7236, 0.8164, 0.5558], ["O", 0.7907, 0.3151, 0.8756], ["Ta", 0.612, 0.3532, 0.2576], ["O", 0.436, 0.2026, 0.6875], ["O", 0.013, 0.7102, 0.4202], ["O", 0.4152, 0.152, 0.9762], ["O", 0.3055, 0.6569, 0.7732], ["Nb", 0.4762, 0.8303, 0.1835], ["O", 0.5833, 0.2976, 0.8776], ["Ta", 0.3529, 0.7445, 0.9182], ["Ta", 0.0344, 0.4758, 0.0334], ["O", 0.3203, 0.1918, 0.258], ["Nb", 0.4573, 0.1, 0.322], ["Ta", 0.2775, 0.9846, 0.5669], ["Ta", 0.1482, 0.6466, 0.7884], ["O", 0.5795, 0.0299, 0.7883], ["O", 0.7933, 0.4136, 0.6342], ["O", 0.6343, 0.7838, 0.232], ["O", 0.8669, 0.7765, 0.5953], ["Ta", 0.1706, 0.143, 0.3189], ["O", 0.0938, 0.526, 0.8757], ["N", 0.4219, 0.9368, 0.2938], ["Ta", 0.7556, 0.9634, 0.2699], ["O", 0.2945, 0.0697, 0.431], ["N", 0.1431, 0.5441, 0.1192], ["O", 0.6601, 0.7666, 0.7043], ["O", 0.5448, 0.4368, 0.6889], ["Nb", 0.7097, 0.2591, 0.0092], ["O", 0.5437, 0.9119, 0.0492], ["O", 0.3351, 0.6094, 0.0155], ["O", 0.08, 0.3086, 0.984], ["O", 0.8032, 0.9005, 0.1254], ["O", 0.8262, 0.5564, 0.4047], ["O", 0.6382, 0.5283, 0.2553], ["O", 0.159, 0.7646, 0.2099], ["O", 0.5261, 0.2129, 0.2177], ["O", 0.6196, 0.0309, 0.2875], ["O", 0.2751, 0.5384, 0.3023], ["O", 0.6989, 0.5325, 0.8259], ["O", 0.0464, 0.7585, 0.7253], ["O", 0.8891, 0.1775, 0.0422]]}, "run_times": ["r²SCAN and HSE06 on the channel in our DFT code, 2 runs (3 to 12 atoms): 24 to 45 s each on 16 vCPUs (AMD EPYC, Intel Xeon).", "melt, quench and vibrations of the glass with PET-MAD, 6 runs (98 atoms): 1,876 to 2,404 s each on 4 vCPUs (AMD EPYC).", "r²SCAN relaxation of the glass in our DFT code, 6 runs (98 atoms): 237 to 510 s each on 16 vCPUs (AMD EPYC, Intel Xeon).", "levels of the glass in our DFT code, once with HSE06 and twice with dielectric-dependent PBE0, 6 runs (98 atoms): 251 to 741 s each on 16 vCPUs (AMD EPYC, Intel Xeon).", "melt and quench of the film with PET-MAD, 16 runs (130 atoms): 997 to 2,521 s each on 4 vCPUs (AMD EPYC, Intel Xeon).", "relaxation of the sheet on the film with PET-MAD and D3, 16 runs (166 atoms): 310 to 931 s each on 4 vCPUs (AMD EPYC, Intel Xeon).", "r²SCAN+rVV10 relaxation of the stack in our DFT code, 16 runs (166 atoms): 125 to 437 s each on 16 vCPUs (AMD EPYC, Intel Xeon)."]}